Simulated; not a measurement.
{"formula": "V2Ru3As2", "space_group": "R3m", "property": "relaxed structure and formation energy", "method": {"name": "r²SCAN", "program": "dft", "known_error": "On magnetic metals in our tests, it missed measured formation enthalpies by 0.08 eV per atom and volumes by 2% on average. Its competing phases and elements may have used any of our builds. Put on one zero, their energies agreed within 0.13 meV per atom in nine of ten, but about one magnetic run in fifty ended in another state."}, "notes": ["A learned potential took the relaxation's first steps, and DFT finished it. No distortion of lower symmetry was looked for, except any that an order of spins or orbitals brings, so the crystal may be unstable against one.", "The hull is built from a list of measured and predicted phases of these elements, in the same method. Most of those were relaxed by a learned potential and then loosely by DFT, which in a few left the potential's cell as it was.", "In our tests the cohesive energies of 22 transition metals missed by 0.4 eV per atom on average, and a compound carries its elements' errors in proportion.", "The states at the Fermi level are averaged over about 0.1 eV.", "A label such as V1 counts that element's sites, in the structure's order.", "The formation energy is relative to bcc V, hcp Ru and black As (not its usual form).", "Our list of phases has no other structure of this formula, so none was compared.", "r²SCAN can give a metal moments that are too large, or that the real one lacks, and can choose the wrong order."], "caution": "Some of these results are doubtful; see the notes after them.", "values": {"formation_energy_eV_per_atom": -0.315, "energy_above_hull_meV_per_atom": 93, "cohesive_energy_eV_per_atom": 5.17, "band_gap_eV": 0.0, "states_at_fermi_level_per_eV_per_atom": 0.35, "unenhanced_sommerfeld_coefficient_mJ_per_K2_per_mol_of_atoms": 0.82, "density_g_per_cm3": 9.03, "volume_Å3_per_atom": 14.58, "magnetic_order": "ferromagnetic", "kind_of_order_is_decided_in_this_method": false, "net_moment_μB_per_formula_unit": 2.0, "dimensions_of_bonding": 3, "is_polar": true, "nearest_neighbours_Å": {"Ru–As": 2.46, "V–Ru": 2.47}, "neighbours": {"V1": "5 Ru (1 at 2.51, 3 at 2.64 and 1 at 2.65 Å) and 6 As (3 at 2.80 and 3 at 2.90 Å)", "V2": "7 Ru (3 at 2.47 and 4 at 2.63 Å) and 3 As at 2.92 Å [3 more As at 3.18 Å]", "Ru1": "4 V (3 at 2.47 and 1 at 2.51 Å), 4 As (3 at 2.63 and 1 at 2.67 Å) and 3 Ru at 2.91 Å [RuAs₄ tetrahedron, angles 105 to 114°]", "Ru2": "4 As (3 at 2.46 and 1 at 2.52 Å), 4 V (1 at 2.63 and 3 at 2.64 Å) and 3 Ru at 2.87 Å [RuAs₄ tetrahedron, angles 103 to 115°]", "Ru3": "4 As (3 at 2.61 and 1 at 2.72 Å), 4 V (3 at 2.63 and 1 at 2.65 Å) and 6 Ru (3 at 2.87 and 3 at 2.91 Å) [RuAs₄ tetrahedron, angles 106 to 113°]", "As1": "7 Ru (3 at 2.46, 3 at 2.61 and 1 at 2.67 Å) and 3 V at 2.90 Å", "As2": "5 Ru (1 at 2.52, 3 at 2.63 and 1 at 2.72 Å) and 6 V (3 at 2.80 and 3 at 2.92 Å)"}, "shortest_distances_of_other_pairs_Å": {"V–V": 3.92}, "lowest_mixture_of_other_formulas": [{"formula": "VRuAs", "space_group": "F-43m", "share_of_atoms": 0.612, "formation_energy_eV_per_atom": -0.464, "structure_is_from": "OQMD"}, {"formula": "V2Ru5As", "space_group": "Pbam", "share_of_atoms": 0.327, "formation_energy_eV_per_atom": -0.295, "structure_is_by_analogy": true}, {"formula": "RuAs2", "space_group": "Pnnm", "share_of_atoms": 0.061, "formation_energy_eV_per_atom": -0.451, "structure_is_from": "the Materials Project"}], "energy_above_that_mixture_meV_per_atom": 93}, "structure": {"cell": {"a": 4.161, "c": 20.42}, "sites": [["V", "3a", 0, 0, 0], ["V", "3a", 0, 0, 0.4849], ["Ru", "3a", 0, 0, 0.1227], ["Ru", "3a", 0, 0, 0.6136], ["Ru", "3a", 0, 0, 0.8701], ["As", "3a", 0, 0, 0.2537], ["As", "3a", 0, 0, 0.7371]], "relaxed_in": "r²SCAN", "before_relaxation": {"source": "a calculated one from the Open Quantum Materials Database", "space_group": "R3m", "cell": {"a": 4.183, "c": 20.468}, "sites": [["V", "3a", 0, 0, 0], ["V", "3a", 0, 0, 0.4838], ["Ru", "3a", 0, 0, 0.1209], ["Ru", "3a", 0, 0, 0.6143], ["Ru", "3a", 0, 0, 0.8699], ["As", "3a", 0, 0, 0.2522], ["As", "3a", 0, 0, 0.7366]]}}, "notes_on_the_results": {"notes": ["Through its 6 As, V1 shares faces with 5 Ru, edges with 9 V, and corners with 3 V (V–As–V 176°) and 21 Ru. Through its 3 As, V2 shares edges with 3 V and 3 Ru, and corners with 9 V (V–As–V 91 to 176°) and 9 Ru. Through its 4 As, Ru1 shares a face with 1 V, edges with 3 V and 3 Ru, and corners with 12 V and 12 Ru (Ru–As–Ru 103 to 114°). Through its 4 As, Ru2 shares faces with 3 V, edges with 3 Ru, and corners with 6 V and 16 Ru (Ru–As–Ru 103 to 180°). Through its 4 As, Ru3 shares a face with 1 V, edges with 6 Ru, and corners with 12 V and 10 Ru (Ru–As–Ru 106 to 180°).", "The magnetic order is undecided, since the lowest states are too close to rank with confidence."]}, "run_times": {"relaxation_and_ground_state": ["The learned potential PET-OMat, first guess at the structure, which DFT may not use (7 atoms): 10 s on 4 vCPUs (AMD EPYC).", "r²SCAN single point, 8 runs: from 11 s (7 atoms, 108 k-points, spin-polarised) to 52 s (7 atoms, 864 k-points, spin-polarised) on 4 vCPUs (Intel Xeon), summing to 3.6 min.", "r²SCAN single point, 6 runs (spin-polarised): from 24 s (14 atoms, 432 k-points) to 88 s (28 atoms, 108 k-points, light settings) on 16 vCPUs (Intel Xeon), summing to 4.5 min.", "r²SCAN relaxation, 3 runs (spin-polarised): from 22 s (14 atoms, 196 k-points, 6 steps) to 57 s (14 atoms, 200 k-points, 6 steps) on 16 vCPUs (Intel Xeon), summing to 1.9 min.", "r²SCAN single point (7 atoms, 338 k-points, spin-polarised, light settings): 3.7 min on 4 vCPUs (Intel Xeon).", "r²SCAN single point with band energies (7 atoms, 864 k-points, bands at 213 k-points, spin-polarised): 34 s on 16 vCPUs (Intel Xeon).", "r²SCAN single point with band energies (7 atoms, 864 k-points, bands at 23 k-points, spin-polarised): 51 s on 4 vCPUs (Intel Xeon).", "Together these used 2.4 vCPU-hours."]}}